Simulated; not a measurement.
{"formula": "Ni2O3", "space_group": "Ia-3", "property": "Bader charges", "method": {"name": "r²SCAN+U (U = 2.4 eV on Ni), with Bader's analysis of the density", "program": "our DFT code", "known_error": "In our tests on over 100 crystals, our DFT code's and VASP's mean charges of an element differed by 0.01 e in the median, and by about 0.3 e at most, in perchlorates, where our DFT code's match a calculation with all the electrons."}, "notes": ["A Bader charge is not an oxidation state: in a salt it's usually smaller, and in an alloy it also counts how the atoms share the space.", "Our own script averages the atoms' charges, and gives any maximum of the density on a bond between two like atoms of a non-metal or metalloid to those atoms.", "Electrons between the atoms, as in an electride, count as an atom's unless the density has a maximum there.", "The remaining notes are on the crystal's structure and ground state.", "r²SCAN+U can choose the wrong magnetic order, or give one to a crystal that really has none."], "caution": "The crystal's structure or ground state is in some doubt; see the notes after the results.", "values": {"mean_charges_e": {"Ni": 1.46, "O": -0.98}, "mean_basin_volumes_Å3": {"Ni": 7.9, "O": 10.5}}, "structure": {"cell": {"a": 9.108}, "sites": [["Ni", "8a", 0, 0, 0], ["Ni", "24d", 0.2865, 0, 0.25], ["O", "48e", 0.0886, 0.1341, 0.6414]], "relaxed_in": "r²SCAN+U (U = 2.4 eV on Ni)", "starting_structure": "a guess, made by putting other elements into another crystal's structure, and relaxing or resizing it with learned potentials"}, "ground_state": {"method": "r²SCAN+U", "program": "our DFT code", "energy_above_hull_meV_per_atom": 81, "magnetic_order": "ferromagnetic"}, "notes_on_the_results": {"notes": ["The remaining notes are on the crystal's structure and ground state.", "Another structure of this formula, one built by analogy with a form of Fe₂O₃, in space group R-3c, lies 25 meV per atom below the crystal.", "The Ni ions lie on a symmetry axis and, by a rough count from the net moment, may have their d level partly filled, and no run started from a Jahn–Teller distortion that alternates from ion to ion. So r²SCAN+U could have missed a gap that needs such a distortion, or an order of the orbitals or charges.", "The crystal comes out as a metal with its U, which suits insulators: a U favours moments, and an order of charges or orbitals that would open a gap can be missed."]}, "run_times": {"this_property": ["Our DFT code, r²SCAN+U single point with Bader charges (40 atoms, 256 k-points, spin-polarised): 90 s on 16 vCPUs (AMD EPYC)."]}}